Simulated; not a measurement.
{"material": "amorphous Ga₂₈Sb₁₂Se₆₀", "nominal_atomic_percent": {"Ga": 28.0, "Sb": 12.0, "Se": 60.0}, "how_its_cells_were_made": "A learned potential (a NEP) cooled 6 melts of about 100 atoms (starting temperature 1200 K) at 0.7 K/ps, under 0.3 GPa, and another, PET-MAD, annealed them. VASP, in r²SCAN+rVV10 without spin, then relaxed each glass's atoms and volume at 0 K. The melts were cooled under a load, which was chosen to bring six trial glasses near their measured densities. So fast a quench leaves more disorder than a real glass has, and the composition may really crystallise or unmix.", "cell": "Number 4 of 6. One cell's values scatter about the glass's.", "atoms_in_the_cell": {"Ga": 28, "Sb": 12, "Se": 60}, "structure": {"method": "A learned potential's quench, last relaxed in r²SCAN+rVV10 by our DFT code.", "cubic_cell_side_angstrom": 14.039, "positions_angstrom": {"Ga": [[5.86, 7.65, 2.12], [1.25, 3.88, 8.04], [6.11, 8.27, 6.07], [3.91, 4.87, 6.68], [13.61, 5.9, 12.45], [13.07, 11.2, 2.9], [5.08, 13.89, 2.76], [10.2, 11.01, 5.0], [11.51, 8.05, 3.51], [11.85, 4.06, 3.79], [5.98, 1.88, 7.78], [2.54, 6.46, 0.34], [1.44, 13.82, 2.42], [8.24, 6.09, 4.04], [3.08, 1.51, 5.46], [7.71, 11.49, 12.05], [7.46, 5.32, 7.67], [12.2, 13.32, 10.05], [11.05, 0.68, 4.5], [7.19, 11.31, 4.49], [3.14, 3.01, 1.63], [10.81, 9.76, 10.29], [9.58, 1.59, 8.86], [6.54, 8.46, 9.93], [8.79, 13.09, 1.36], [14.04, 5.48, 1.99], [5.28, 8.94, 13.4], [13.2, 6.94, 8.96]], "Sb": [[10.64, 5.52, 0.53], [13.89, 10.2, 6.56], [4.08, 11.58, 11.05], [0.78, 13.43, 12.58], [0.29, 10.04, 10.62], [3.17, 11.55, 4.66], [8.2, 3.91, 10.92], [3.19, 4.88, 12.33], [3.05, 8.32, 8.02], [8.14, 2.59, 2.55], [12.99, 2.74, 10.26], [6.06, 0.67, 11.78]], "Se": [[13.04, 6.17, 4.1], [0.77, 3.82, 12.61], [8.39, 10.96, 6.49], [0.15, 7.25, 0.36], [11.28, 5.49, 12.06], [5.54, 11.41, 13.27], [3.94, 7.13, 5.76], [6.75, 0.33, 1.12], [12.75, 2.23, 4.99], [6.77, 12.78, 10.15], [2.36, 5.18, 2.46], [3.37, 12.43, 1.89], [5.7, 9.44, 3.99], [3.94, 0.74, 7.54], [3.68, 8.45, 1.17], [11.97, 9.54, 1.73], [6.02, 5.6, 3.32], [12.42, 0.49, 12.15], [10.23, 0.96, 2.16], [1.51, 13.73, 4.91], [9.31, 7.65, 2.73], [11.43, 9.03, 5.68], [1.24, 1.73, 1.16], [5.85, 2.75, 10.11], [2.52, 10.86, 7.35], [3.05, 5.24, 8.83], [11.86, 1.09, 8.35], [8.7, 0.64, 5.18], [4.64, 3.36, 13.85], [6.37, 6.08, 9.61], [0.51, 7.73, 7.01], [0.81, 10.02, 4.11], [9.53, 4.07, 4.46], [12.31, 10.07, 12.16], [5.65, 13.08, 4.95], [7.25, 8.06, 0.27], [10.68, 11.81, 9.08], [8.88, 11.15, 2.79], [8.57, 3.96, 0.35], [10.99, 7.73, 9.06], [0.54, 12.74, 9.98], [13.53, 12.92, 1.37], [13.01, 4.68, 8.11], [3.54, 0.14, 11.3], [8.23, 7.12, 6.3], [12.44, 3.7, 1.4], [12.05, 12.53, 4.86], [1.15, 1.87, 9.28], [9.22, 1.52, 11.21], [9.4, 4.08, 8.57], [4.47, 2.09, 3.5], [5.71, 9.66, 7.99], [9.53, 12.46, 13.23], [1.88, 10.69, 12.61], [6.11, 3.8, 6.3], [1.99, 3.68, 5.67], [8.43, 9.31, 11.24], [7.98, 0.35, 7.48], [4.48, 8.43, 11.24], [0.74, 7.15, 10.77]]}}, "density": {"method": "The volume that VASP's r²SCAN+rVV10 gave after the learned potential's quench.", "known_error": "It was about 4% under the measured density in 32 chalcogenide glasses and films.", "g_per_cm3": 4.89}, "thermal_conductivity": {"method": "Calculated by the harmonic theory of Allen and Feldman, in r²SCAN+rVV10 without spin, by our plane-wave PAW DFT code. That relaxed the cell's atoms again at its volume, to 0.003 eV/Å, and found its force constants by perturbation theory, at 420 eV and Γ. They were interpolated to 4×4×4 wavevectors, with the long-ranged forces of the Born charges. A mode's diffusivity sums its couplings to the others by the heat flux, and we gave that sum's delta function a Gaussian's standard deviation of 0.43 meV, which is four spacings of the lower half of the modes. The modes have Bose–Einstein statistics, and the structure is frozen at every temperature. Anharmonicity, the long free paths of sound waves, any electrons' heat and a film's interfaces are left out.", "known_error": "It usually reads low, and it failed its check on changes. For about 35 chalcogenide glasses and films at room temperature, it gave a median of about 0.75 of the measured value, and 0.6 to 1.15 for eight in ten. Most bulk selenides read about 0.7, as did Ge₂Sb₂Te₅, the best-measured film, while one laboratory's films and two Te-rich glasses mostly read high. It followed the changes among bulk Ge–Ga–Se glasses, but among like tellurides it did worse than assuming none. Other temperatures are unchecked, and many such glasses soften or crystallise below 600 K.", "at_300_k_w_per_m_k": 0.2, "along_x_y_and_z_at_300_k_w_per_m_k": [0.204, 0.225, 0.17], "by_temperature_w_per_m_k": {"100 K": 0.171, "150 K": 0.187, "200 K": 0.194, "250 K": 0.198, "300 K": 0.2, "400 K": 0.202, "500 K": 0.203, "600 K": 0.204}}, "dielectric_response": {"method": "Perturbation theory in r²SCAN+rVV10 by our DFT code, on one shifted k-point, with the ions' part from the harmonic modes at Γ. One soft mode can dominate that part in a cell.", "known_error": "These weren't checked against measurements, and defect levels in a quenched cell's gap can inflate them. In 99 chalcogenide cells the electronic constant was a median 6% above that of a method in VASP, and the static one 9%.", "electronic_dielectric_constant": 7.78, "static_dielectric_constant": 16.7, "mean_born_charges_e": {"Ga": 2.49, "Sb": 3.34, "Se": -1.83}}, "run_times": ["r²SCAN+rVV10 relaxation, perturbation theory with a field and Allen–Feldman sums in our DFT code (100 atoms): 3,120 s on 16 vCPUs (AMD EPYC)."]}